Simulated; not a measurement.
{"formula": "TlBiTe2", "space_group": "R-3m", "property": "relaxed structure and ground state", "method": {"name": "PBE", "program": "VASP 6.6.1", "in_general": "The crystal is relaxed with density functional theory in VASP, a plane-wave PAW code, using PBE, a GGA functional, with spin. DFT starts from a learned potential's guess (PET-MAD or PET-OMat) where that lies near the starting structure, and from the starting structure too where the guess goes far. A few collinear magnetic orders are tried wherever a moment survives, and the relaxation keeps the starting symmetry unless such an order lowers it. All this is at 0 K, for perfectly ordered crystals, without zero-point energy, spin–orbit coupling, a Hubbard U or long-range dispersion forces. VASP gives the energies, forces and stresses, and our own optimiser moves the atoms and the cell, with the stress corrected for the finite cutoff.", "caveats": ["Spin–orbit coupling, which is left out, may narrow or close this gap. In our tests on 266 insulators with bismuth, pooled over methods from PBE and r²SCAN to hybrids and G₀W₀, it took 0.45 eV off the gap in the median, and up to 1.7."]}, "structure": {"cell": {"a": 4.585, "c": 23.926}, "sites": [["Tl", "3a", 0, 0, 0], ["Bi", "3b", 0, 0, 0.5], ["Te", "6c", 0, 0, 0.2407]], "relaxed_in": "PBE", "starting_structure": "a calculated one from the Materials Project", "before_relaxation": {"space_group": "R-3m", "cell": {"a": 4.553, "c": 23.891}, "sites": [["Tl", "3a", 0, 0, 0], ["Bi", "3b", 0, 0, 0.5], ["Te", "6c", 0, 0, 0.2407]]}}, "values": {"volume_Å3_per_atom": 36.3, "density_g_per_cm3": 7.65, "formation_energy_eV_per_atom": -0.31, "band_gap_eV": 0.41, "least_direct_gap_eV": 0.46, "magnetic_order": "none"}, "measured": ["Measured at an unlisted temperature: a = 4.527 Å and c = 23.118 Å (Hockings and White, Acta Crystallographica 14, 328, 1961; COD 2310403). The relaxed volume is 6.2% larger. Only the cell is compared, since that entry's coordinates are uncertain."], "notes_on_the_results": {"notes": ["Relaxed TlBiTe₂: space group R-3m, 4 atoms in the primitive cell, 36.30 Å³ per atom, 7.65 g/cm³", "Neighbours: Tl has 6 Te at 3.45 Å [TlTe₆ octahedron, angles 83 to 97°]. Bi has 6 Te at 3.18 Å [BiTe₆ octahedron]. Te has 3 Bi at 3.18 Å and 3 Tl at 3.45 Å.", "Formation energy: −0.310 eV per atom, from hcp Tl (space group P6_3/mmc), rhombohedral Bi (space group R-3m) and trigonal Te (space group P3_121).", "Magnetism: no moments survive from a start with parallel spins.", "Band gap (PBE): 0.41 eV, indirect, from a point near k = (0.12, 0, 1.13) to Γ. The least direct gap is 0.46 eV, at Γ. Spin–orbit coupling, which is left out, may narrow or close this gap. In our tests on 266 insulators with bismuth, pooled over methods from PBE and r²SCAN to hybrids and G₀W₀, it took 0.45 eV off the gap in the median, and up to 1.7. Here k is in the reciprocal axes of the conventional cell."]}, "run_times": {"this_calculation": ["VASP, PBE single point (4 atoms, 32 k-points, spin-polarised, light settings): 20 s on 16 vCPUs (AMD EPYC).", "The learned potential PET-OMat, finite-difference Hessian to precondition DFT's relaxation, 2 runs (4 atoms): 8 to 12 s each on 4 vCPUs (Intel Xeon).", "VASP, PBE relaxation, 2 runs (4 atoms): 28 s (64 k-points, 4 steps) and 69 s (196 k-points, 3 steps) on 16 vCPUs.", "VASP, PBE single point with band energies (4 atoms, 196 k-points, bands at 187 k-points): 59 s on 16 vCPUs (AMD EPYC).", "Together these used 48 vCPU-minutes."]}}